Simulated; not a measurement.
{"formula": "YMg6Zn6", "space_group": "Immm", "property": "optical response and colour of a metal", "method": {"name": "r²SCAN", "program": "dft", "known_error": "In our tests on 21 metals, its reflectance near 633 nm missed the measured one by 4 percentage points in the median, but by 19 to 28 in copper, TiN and AuAl₂, and in an earlier test by 38 in VN."}, "notes": ["The spectrum is that of independent particles, without local fields or spin–orbit coupling. The free electrons' damping isn't calculated, but taken as 0.1 eV. The transitions between bands are smeared by 0.1 eV, and their lifetimes, which would smooth peaks and dips, are left out.", "A reflectance is a flat surface's at normal incidence, and the colour is that of its mirror reflection in daylight. They and ε are means over polarisations. The film is free-standing and has that mean ε, and the sunlight is AM1.5G. The sphere is far smaller than the wavelength, and a value for a range is a mean over photon energy.", "The lowest plasmon is taken as the first energy at which ε₁ rises through zero with an ε₂ under 2, or under 5 if that zero is sharp. The strongest peak of energy loss can lie far higher. Over 8 eV ε₁ often grazes zero, so the plasmon can be many eV wide, and another zero could have counted. Its energy hasn't been tested against measurement."], "structure": {"cell": {"a": 5.326, "b": 9.359, "c": 9.505}, "sites": [["Y", "2a", 0, 0, 0], ["Mg", "4g", 0, 0.3479, 0], ["Mg", "4h", 0, 0.3037, 0.5], ["Mg", "4i", 0, 0, 0.3456], ["Zn", "4j", 0.5, 0, 0.2214], ["Zn", "8k", 0.25, 0.25, 0.25]], "relaxed_in": "r²SCAN", "starting_structure": "a calculated one from the Alexandria database"}, "values": {"unscreened_plasma_energy_of_free_electrons_eV": 5.0, "least_unscreened_plasma_energy_over_polarisations_eV": 4.08, "polarisation_of_plasmon_and_onset": "along a", "lowest_plasmon_eV": 11.99, "interband_onset_eV": null, "reflectance_percent": {"450 nm": 75, "550 nm": 76, "633 nm": 76, "650 nm": 76}, "permittivity_at_633_nm": {"ε1": -25, "ε2": 32}, "interband_ε2": {"0.5 eV": 92, "0.75 eV": 72, "1 eV": 54, "1.25 eV": 45, "1.5 eV": 48, "2 eV": 30, "3 eV": 11, "5 eV": 2.7}, "plasmonic_quality_−ε1/ε2_at_633_nm": 0.77, "colour_CIELAB": {"L*": 90, "a*": 0, "b*": 0, "C*": 0}, "sunlight_absorbed_by_an_opaque_piece_percent": 26, "daylight_through_a_10_nm_film_percent": 13, "width_of_hyperbolic_range_eV": 0.0, "absorption_of_a_small_sphere_in_water_um2_per_um3": {"400 to 700 nm": 8.8, "700 to 1350 nm": 2.8}, "mean_interband_ε2_from_800_to_2500_nm": 59}, "ground_state": {"method": "r²SCAN", "program": "dft", "energy_above_hull_meV_per_atom": 8, "magnetic_order": "none"}, "notes_on_the_results": {"notes": ["The free electrons' plasma energy is 5.00 eV (6.1 along a, 4.6 along b and 4.1 along c). The plasmon is given for light polarised along a, where the crystal conducts best. With the transitions between bands, the lowest plasmon lies at 11.99 eV, where that polarisation's ε₁ rises through zero and ε₂, with the free electrons' part, is 0.37.", "For light polarised along a, the ε₂ of the transitions between bands is already over 1 at 0.3 eV, the lowest energy that is looked at, so no onset is given. A clear window, in which it stays under 1 just above the plasmon, is looked for only where the plasmon lies under 5 eV.", "At 633 nm, depending on the polarisation, it reflects 77% along a, 76% along b and 75% along c, a contrast of 2 points.", "The absorption of a small sphere of it in water has no strong, clear peak between 0.5 and 5 eV, but rises to 128 μm² per μm³ by 5 eV. The sphere's plasmon needs ε₁ near −3.5 and a small ε₂.", "From 0.64 eV to 0.77 eV, ε₁ is negative for one polarisation and positive for another. But to count as hyperbolic it has to be larger in size than ε₂ in both, and no such range is 0.05 eV wide. Within that stretch it comes nearest at 0.72 eV, where ε is −49 + 61i along a, −35 + 89i along b and 4.7 + 89i along c."]}, "run_times": {"this_property": ["r²SCAN single point with independent-particle optics (13 atoms, 256 k-points, 128-point k-mesh for the optics, 149 bands, k·p interpolation between the k-points): 2.5 min on 4 vCPUs (AMD EPYC)."]}}